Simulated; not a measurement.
{"formula": "Fr2CaZn3F12", "space_group": "R-3m", "property": "orbital make-up of the electronic states", "method": {"name": "r²SCAN, with Löwdin's projections of the states", "program": "our DFT code", "known_error": "In our tests on 61 crystals, our DFT code and VASP agreed within 0.05 eV on a centre and 1 point on a share nine times in ten, but another choice of orbitals often changes a share by 10 to 60% of itself, and typically moves a centre by 0.1 eV, or by 0.3 for an early metal's d and 0.7 for a metal's p."}, "notes": ["Our DFT code projects the states on free atoms' orbitals, made orthogonal by Löwdin's method, and our own script averages over energy, so counts and shares are approximate.", "A shell's centre is the mean energy of the middle 80% of its filled states, over all its element's atoms, and its marks are the means around their 10% and 90% points. Its count includes its share of the bonds, so a formally empty shell has one too.", "What a shell has below the lowest energy that is counted, as in the 2s bands of N, O and F, is left out, so its count can be short.", "In our tests against measurement (in arXiv:1505.05245 and arXiv:2007.11150), r²SCAN put the d states of Zn and Cd 1.6 to 3.2 eV too high.", "Energies are from the Fermi level, and states are counted down to −12 eV, or −17 for Zn 3d. A shell may have gaps between its marks, so its centre is a mean and needn't be a level. Weight in a distant band can pull a mark far out, and the centre too.", "Densities of states are of both spins, and are converged to about 5%, except beside narrow peaks and in dips. Those at the Fermi level are averaged over about 0.1 eV, so beside a steep edge they take in its tail.", "The empty d shell of Fr isn't projected on, though those of Ca, Sr and Ba are. So the other atoms' figures take in part of that weight, and can read up to about a fifth higher than they would beside one of those three.", "The rest of the states lies in shells that aren't named, such as most elements' outer s, or in no orbital, as between the atoms. Most metals' empty p shells aren't projected on, so their neighbours' counts and shares take in part of that weight.", "The empty d shell of Ca is projected on for the shares, and not for the counts.", "The d shell of Ca is wide enough to take in part of the neighbours' states, so its weight at the Fermi level can be too high.", "The values leave out spin–orbit coupling.", "The remaining notes are on the crystal's structure and ground state.", "Nearly all the compounds of Fr from which the hull is built are copies of like elements' compounds, so a missing competing phase is likelier than usual.", "Without a U, r²SCAN can turn an insulating oxide or halide with moments into a metal.", "r²SCAN can give a metal moments that are too large, or that the real one lacks, and can choose the wrong order."], "caution": "The crystal's structure or ground state is in some doubt; see the notes after the results.", "values": {"filled_shells": {"Zn 3d": {"electrons_per_atom": 9.7, "centre_eV": -4.29, "lower_mark_eV": -5.5, "upper_mark_eV": -1.5}, "F 2p": {"electrons_per_atom": 5.7, "centre_eV": -2.17, "lower_mark_eV": -4.8, "upper_mark_eV": -1.0}}, "states_at_the_fermi_level_per_eV_per_atom": 0.28, "mean_states_per_eV_per_atom_in_ranges_from_the_fermi_level": {"−1.5 to 0 eV": 0.95, "−0.3 to 0 eV": 0.22, "0 to 0.3 eV": 0.33, "0 to 1.5 eV": 0.074}, "shares_at_the_fermi_level_percent": {"F 2p": 68, "Zn 3d": 30, "the rest": 2}, "states_at_the_fermi_level_per_eV_per_atom_of_its_element": {"Ca 3d": 0.019, "Zn 3d": 0.51, "F 2p": 0.28}}, "structure": {"cell": {"a": 7.481, "c": 18.254}, "sites": [["Fr", "6c", 0, 0, 0.3846], ["Ca", "3a", 0, 0, 0], ["Zn", "9d", 0.5, 0, 0.5], ["F", "18h", 0.1273, 0.8727, 0.1746], ["F", "18h", 0.1499, 0.8501, 0.9376]], "relaxed_in": "r²SCAN", "starting_structure": "a guess, made by putting other elements into another crystal's structure, with its cell estimated from like compounds, by learned potentials and a fit to DFT's volumes"}, "ground_state": {"method": "r²SCAN", "program": "our DFT code", "energy_above_hull_meV_per_atom": 0, "magnetic_order": "ferromagnetic", "kind_of_order_is_decided_in_this_method": false}, "notes_on_the_results": {"notes": ["Within 1.5 eV of the Fermi level the density of states, per eV and atom and averaged over about 0.1 eV, is highest (2.36) at the lower end of that range. Within 1.5 eV of the Fermi level it is lowest (0.000) at the upper end of that range.", "The remaining notes are on the crystal's structure and ground state.", "The magnetic order is undecided, since the lowest states are too close to rank with confidence.", "The ground state's Fermi level lies about 0.5 eV below a gap of about 5.7 eV, with 2 holes between them for every 18 atoms."]}, "run_times": {"this_property": ["Our DFT code, r²SCAN single point with density of states, 2 runs (18 atoms, 6×6×6 k-mesh, 11×11×11 k-mesh for the density of states, spin-polarised): 81 s to 2.8 min each on 16 vCPUs (Intel Xeon).", "Of these, the runs added for the analysis of the shells (methods run: r²SCAN) used 22 vCPU-minutes.", "Of these, the runs added for the analysis of the Fermi level (methods run: r²SCAN) used 45 vCPU-minutes.", "A calculation may also rest on runs that weren't added for it."]}}